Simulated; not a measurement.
{"material": "amorphous SiO₂/largely crystalline HfO₂ with an oxide layer of 75% Ba and 25% Eu", "family": "dipole layers between amorphous silica and largely crystalline hafnia", "design": {"dopant": "Eu", "codopant": "Ba", "share": 75}, "added_cations_1e14_per_cm2": {"Ba": 5.44, "Eu": 1.81}, "method": "Learned potentials made this structure. NEP89 quenched the two films, and PET-MAD relaxed them, and then, with every mass set to 25 u, melted the middle of the stack at 5000 K, held it at 3200 K for 4.5 ps, cooled it to 1400 K in 9 ps and then to 100 K, and relaxed it. r²SCAN in VASP at 420 eV (PAW, Γ point, dipole correction) then relaxed it for up to 12 steps, towards 0.12 eV/Å. Atoms tagged 0 stayed where the potentials put them, and those tagged 2 moved as one body. A threshold shift is the vacuum step of a blank, which is the same stack with a layer of HfO₂, less this stack's. The learned potential is poor for open 4f shells, so it melted Y in place of Eu, and only the DFT relaxation tells the two apart. There Eu is trivalent, with its 4f electrons held in the core, so their levels are left out of the gap. Our DFT code has no PAW file of Eu, Gd or Yb with 4f in the core, so VASP calculated these cells. The undoped ones are our DFT code's.", "check_against_measurements": "This method missed its check: for six elements, differences between mean shifts were 0.32 V off, where 0.25 was allowed and predicting no change gives 0.44. That supports a large change's direction, and not its size. The other quantities are unchecked. No measured shift was compared for Ba. No measured shift was compared for Eu.", "limits": "There is no silicon channel, gate metal or fixed charge, and the layer was put at the interface by hand. The potentials have no explicit long-range electrostatics. PET-MAD's energies favour large dipoles more than r²SCAN's do, so it probably exaggerates differences between layers. The slab's free faces can set its gap. The melt's height is fixed by an assumed volume for each oxide, which the added thickness mostly repeats.", "note": "This is one small glass. Its step scatters from glass to glass by 0.6 to 1.2 V, depending on the layer, so only the mean of many is a prediction. A state's shares are of its weight inside VASP's PAW spheres, and another division would give other shares.", "zero_of_the_shifts": "The blank only adds HfO₂ to HfO₂, which should shift nothing, yet its vacuum step lies 0.26 ± 0.05 V from that of the stack with no layer, for an unknown cause. So the zero of these shifts is unsure by about that much, and those from the blank were mostly more negative than the measured ones.", "threshold_shift_of_all_cells_V": {"mean": -1.198, "standard_error": 0.086, "cells": 127, "mean_from_the_stack_with_no_layer": -0.934}, "r2SCAN": {"vacuum_step_hafnia_less_silica_eV": -0.704, "slab_gap_eV": 3.968, "highest_filled_state_shares": {"O": 0.94, "Si": 0.0, "Hf": 0.05, "Ba": 0.0, "Eu": 0.0}, "lowest_empty_state_shares": {"O": 0.14, "Si": 0.0, "Hf": 0.86, "Ba": 0.0, "Eu": 0.0}, "threshold_shift_V": -0.322, "largest_force_left_eV_per_angstrom": 0.09, "dopants": {"Ba": {"effective_coordination_number": 5.83, "oxygen_bond_angstrom": 2.762, "share_of_its_oxygens_on_Si": 0.45, "share_of_its_oxygens_on_Hf": 0.58}, "Eu": {"effective_coordination_number": 4.51, "oxygen_bond_angstrom": 2.259, "share_of_its_oxygens_on_Si": 0.5, "share_of_its_oxygens_on_Hf": 0.5}}, "Si_O_Si_bridges": 43, "oxygens_on_one_Si": 11, "O_O_bonds": 0}, "structure_from_the_learned_potentials": {"cell_angstrom": [10.5, 10.5, 30.0], "elements": "O Si O Si O O O O O O Si O Si O O O O Si O Si O O O Si O O Si O O O O Si Si Si O O Si O Si O O O O O O O Si Si Si O Si O Si Si O Si O O O O Si O Si Si O O O O O O Si O O Hf O O O O O O O Hf O O Hf O O Hf Hf Hf Hf O O O O O Hf O O O O O Hf O Hf Hf Hf O Hf O Hf Hf O O O Hf O Hf Hf O O O O Hf O O O O O O Hf O O Hf O O Hf O O Hf Hf O O O O Ba Ba O O Eu Ba Ba O Ba Ba O O Eu O O O", "tags": "10001100010110110101101110011001111100011100111000100111100001000000010011211212221112221112221121211221212112211211211221221222211222112112221111111111111111111", "positions_angstrom": [[0.859, 3.025, 10.579], [8.499, 0.38, 6.659], [6.005, 5.307, 8.251], [9.253, 5.872, 7.194], [0.247, 1.842, 12.769], [6.792, 3.576, 10.279], [2.183, 1.842, 8.44], [8.112, 10.235, 8.102], [0.698, 2.908, 6.519], [6.58, 9.104, 9.801], [9.8, 2.844, 7.366], [8.778, 2.238, 11.165], [0.993, 1.803, 9.525], [5.594, 0.103, 7.632], [2.041, 5.308, 11.204], [6.618, 1.197, 9.738], [1.512, 9.627, 8.108], [6.571, 9.259, 11.471], [10.091, 1.973, 8.703], [0.899, 5.376, 12.393], [4.262, 4.322, 9.839], [7.318, 10.379, 5.647], [6.517, 2.526, 12.479], [3.666, 5.082, 11.147], [7.481, 8.067, 12.006], [7.854, 5.862, 6.361], [1.434, 7.113, 6.344], [5.168, 4.286, 16.547], [2.825, 8.454, 10.085], [1.994, 0.681, 6.079], [9.397, 4.352, 7.732], [1.173, 8.159, 13.225], [1.225, 0.57, 12.25], [10.127, 2.917, 11.656], [9.992, 4.486, 12.095], [7.225, 0.206, 11.87], [5.011, 2.874, 6.444], [5.503, 6.865, 6.144], [4.252, 7.87, 6.151], [0.405, 6.951, 12.367], [4.945, 9.101, 11.793], [1.121, 0.543, 10.582], [9.069, 6.907, 8.457], [4.816, 9.271, 5.436], [2.734, 8.142, 12.711], [4.346, 6.608, 11.178], [6.352, 2.483, 14.11], [2.5, 8.381, 8.5], [2.096, 2.129, 6.835], [8.59, 2.023, 6.636], [3.725, 8.099, 11.422], [5.71, 4.23, 5.863], [5.738, 3.947, 9.127], [6.445, 4.933, 15.824], [4.814, 2.038, 14.418], [7.165, 1.872, 11.13], [1.442, 4.748, 13.752], [1.685, 7.072, 7.964], [0.053, 6.23, 6.226], [9.991, 10.393, 6.353], [1.025, 9.971, 6.578], [7.818, 4.6, 16.64], [6.66, 10.376, 8.814], [6.28, 5.552, 6.65], [3.852, 8.416, 7.618], [5.303, 1.534, 5.562], [3.381, 3.003, 6.41], [5.571, 2.79, 7.988], [1.128, 8.597, 5.75], [0.882, 8.056, 14.753], [5.718, 0.02, 6.009], [2.946, 6.941, 5.659], [0.632, 4.733, 20.826], [6.2, 8.112, 16.901], [6.352, 9.28, 22.745], [0.85, 7.807, 20.211], [10.289, 1.212, 19.632], [6.349, 4.033, 22.746], [6.085, 9.48, 18.7], [8.102, 3.707, 24.557], [8.102, 8.959, 24.558], [4.6, 5.148, 23.04], [8.279, 5.199, 20.754], [10.158, 1.559, 16.641], [9.824, 2.962, 20.511], [9.85, 9.281, 22.741], [1.108, 1.265, 24.504], [8.1, 10.396, 23.031], [10.015, 6.35, 20.358], [3.72, 2.991, 17.221], [7.933, 5.103, 18.634], [9.854, 1.307, 22.55], [4.602, 1.265, 24.504], [2.848, 4.034, 22.747], [6.261, 3.919, 19.016], [5.052, 1.626, 20.013], [4.602, 10.395, 23.032], [4.824, 1.142, 17.109], [1.099, 3.705, 24.564], [1.234, 10.078, 21.042], [10.387, 9.526, 18.244], [6.351, 6.558, 22.555], [2.85, 7.811, 24.136], [8.553, 7.96, 20.267], [2.85, 2.558, 24.132], [4.65, 5.495, 19.168], [9.851, 2.561, 24.132], [3.691, 7.128, 19.635], [0.977, 0.699, 17.799], [1.096, 8.958, 24.558], [1.101, 5.146, 23.039], [9.985, 9.632, 20.166], [2.455, 2.871, 15.775], [2.853, 1.311, 22.544], [6.57, 4.136, 14.379], [2.729, 8.552, 20.66], [4.597, 3.705, 24.56], [6.706, 8.813, 20.47], [4.298, 0.248, 18.884], [9.854, 4.03, 22.745], [8.094, 1.268, 24.502], [1.987, 10.334, 16.296], [1.107, 6.518, 24.508], [1.1, 10.397, 23.031], [7.979, 10.267, 20.859], [2.855, 6.561, 22.552], [2.849, 9.286, 22.75], [9.85, 6.557, 22.554], [8.103, 6.517, 24.51], [4.467, 8.781, 16.291], [6.1, 3.027, 20.813], [6.349, 1.308, 22.546], [4.602, 8.955, 24.558], [6.352, 7.809, 24.136], [9.66, 6.141, 18.401], [7.98, 2.541, 20.883], [9.851, 7.813, 24.134], [2.705, 9.556, 18.928], [4.766, 4.699, 20.968], [6.349, 2.56, 24.13], [8.103, 5.147, 23.037], [4.601, 6.514, 24.514], [2.67, 1.702, 18.452], [3.167, 4.609, 18.248], [4.18, 4.353, 12.468], [10.459, 3.998, 16.282], [6.862, 5.508, 12.189], [7.445, 1.686, 14.938], [2.598, 0.853, 13.013], [2.952, 3.039, 13.678], [9.505, 8.489, 10.076], [1.755, 7.822, 17.202], [7.525, 9.321, 16.291], [9.123, 10.249, 14.685], [7.658, 1.359, 17.639], [6.356, 6.629, 18.504], [0.549, 9.605, 12.608], [3.828, 0.089, 15.341], [9.254, 3.526, 18.705], [4.627, 9.566, 20.887], [6.354, 6.526, 15.581]]}, "structure_after_r2SCAN": {"cell_angstrom": [10.5, 10.5, 30.0], "elements": "O Si O Si O O O O O O Si O Si O O O O Si O Si O O O Si O O Si O O O O Si Si Si O O Si O Si O O O O O O O Si Si Si O Si O Si Si O Si O O O O Si O Si Si O O O O O O Si O O Hf O O O O O O O Hf O O Hf O O Hf Hf Hf Hf O O O O O Hf O O O O O Hf O Hf Hf Hf O Hf O Hf Hf O O O Hf O Hf Hf O O O O Hf O O O O O O Hf O O Hf O O Hf O O Hf Hf O O O O Ba Ba O O Eu Ba Ba O Ba Ba O O Eu O O O", "tags": "10001100010110110101101110011001111100011100111000100111100001000000010011211212221112221112221121211221212112211211211221221222211222112112221111111111111111111", "positions_angstrom": [[0.876, 3.009, 10.576], [8.499, 0.38, 6.659], [6.005, 5.307, 8.251], [9.253, 5.872, 7.194], [0.262, 1.841, 12.753], [6.791, 3.57, 10.271], [2.183, 1.842, 8.44], [8.112, 10.235, 8.102], [0.698, 2.908, 6.519], [6.526, 9.099, 9.78], [9.8, 2.844, 7.366], [8.791, 2.194, 11.144], [0.99, 1.788, 9.521], [5.594, 0.103, 7.632], [2.026, 5.297, 11.181], [6.634, 1.206, 9.713], [1.512, 9.627, 8.108], [6.537, 9.241, 11.455], [10.091, 1.973, 8.703], [0.863, 5.383, 12.351], [4.258, 4.329, 9.821], [7.318, 10.379, 5.647], [6.537, 2.517, 12.462], [3.656, 5.096, 11.124], [7.45, 8.032, 11.947], [7.854, 5.862, 6.361], [1.434, 7.113, 6.344], [5.106, 4.279, 16.47], [2.814, 8.473, 10.08], [1.994, 0.681, 6.079], [9.397, 4.352, 7.732], [1.109, 8.148, 13.19], [1.188, 0.536, 12.229], [10.121, 2.904, 11.636], [9.972, 4.478, 12.04], [7.193, 0.187, 11.827], [5.011, 2.874, 6.444], [5.503, 6.865, 6.144], [4.252, 7.87, 6.151], [0.36, 6.956, 12.298], [4.917, 9.105, 11.798], [1.094, 0.521, 10.565], [9.069, 6.907, 8.457], [4.816, 9.271, 5.436], [2.678, 8.143, 12.696], [4.314, 6.626, 11.157], [6.356, 2.472, 14.091], [2.5, 8.381, 8.5], [2.096, 2.129, 6.835], [8.59, 2.023, 6.636], [3.694, 8.107, 11.425], [5.71, 4.23, 5.863], [5.738, 3.947, 9.127], [6.387, 4.949, 15.768], [4.81, 2.031, 14.359], [7.17, 1.849, 11.122], [1.393, 4.793, 13.729], [1.685, 7.072, 7.964], [0.053, 6.23, 6.226], [9.991, 10.393, 6.353], [1.025, 9.971, 6.578], [7.753, 4.641, 16.604], [6.66, 10.376, 8.814], [6.28, 5.552, 6.65], [3.852, 8.416, 7.618], [5.303, 1.534, 5.562], [3.381, 3.003, 6.41], [5.571, 2.79, 7.988], [1.128, 8.597, 5.75], [0.801, 8.036, 14.716], [5.718, 0.02, 6.009], [2.946, 6.941, 5.659], [0.528, 4.843, 20.711], [6.134, 8.138, 16.843], [6.257, 9.402, 22.616], [0.768, 7.888, 20.129], [10.201, 1.295, 19.571], [6.254, 4.155, 22.617], [5.996, 9.507, 18.619], [8.007, 3.829, 24.428], [8.006, 9.08, 24.429], [4.504, 5.27, 22.91], [8.182, 5.323, 20.671], [10.136, 1.654, 16.657], [9.746, 3.046, 20.454], [9.755, 9.403, 22.612], [1.013, 1.387, 24.375], [8.005, 10.518, 22.902], [9.916, 6.464, 20.256], [3.678, 3.017, 17.182], [7.839, 5.172, 18.579], [9.758, 1.429, 22.421], [4.507, 1.387, 24.375], [2.753, 4.156, 22.618], [6.174, 4.007, 18.942], [5.076, 1.683, 19.851], [4.507, 10.517, 22.903], [4.74, 1.167, 17.038], [1.004, 3.827, 24.436], [1.145, 10.162, 20.926], [10.298, 9.602, 18.18], [6.256, 6.679, 22.426], [2.755, 7.933, 24.007], [8.455, 8.059, 20.18], [2.755, 2.68, 24.002], [4.556, 5.572, 19.084], [9.756, 2.683, 24.003], [3.598, 7.199, 19.555], [0.939, 0.75, 17.79], [1.001, 9.08, 24.43], [1.006, 5.268, 22.91], [9.882, 9.724, 20.09], [2.413, 2.89, 15.75], [2.758, 1.433, 22.415], [6.552, 4.132, 14.343], [2.631, 8.633, 20.574], [4.501, 3.827, 24.431], [6.624, 8.898, 20.394], [4.236, 0.286, 18.814], [9.759, 4.152, 22.616], [7.998, 1.39, 24.373], [1.846, 10.378, 16.227], [1.012, 6.64, 24.379], [1.004, 10.519, 22.902], [7.881, 10.369, 20.749], [2.76, 6.683, 22.423], [2.754, 9.408, 22.62], [9.755, 6.679, 22.426], [8.007, 6.639, 24.381], [4.376, 8.751, 16.264], [6.012, 3.111, 20.728], [6.254, 1.43, 22.417], [4.507, 9.077, 24.429], [6.256, 7.931, 24.007], [9.562, 6.214, 18.318], [7.892, 2.679, 20.802], [9.756, 7.935, 24.005], [2.614, 9.619, 18.836], [4.666, 4.774, 20.867], [6.254, 2.682, 24.0], [8.008, 5.269, 22.908], [4.506, 6.636, 24.385], [2.629, 1.744, 18.422], [3.098, 4.664, 18.159], [4.189, 4.383, 12.444], [10.451, 4.114, 16.338], [6.831, 5.499, 12.19], [7.456, 1.691, 14.926], [2.574, 0.772, 12.98], [2.899, 3.03, 13.623], [9.461, 8.506, 10.104], [1.682, 7.84, 17.182], [7.461, 9.323, 16.228], [9.291, 10.272, 14.894], [7.568, 1.468, 17.624], [6.272, 6.684, 18.443], [0.479, 9.592, 12.584], [3.748, 0.064, 15.238], [9.162, 3.605, 18.662], [4.523, 9.671, 20.782], [6.267, 6.54, 15.528]]}, "run_times": ["melt and quench of 2 cells with the learned potential PET-MAD, 64 runs (161 atoms): 1,944 to 5,264 s each on 4 vCPUs (AMD EPYC, Intel Xeon).", "r²SCAN relaxation in VASP, 128 runs (161 atoms): 1,142 to 6,429 s each on 16 vCPUs (AMD EPYC, Intel Xeon).", "HSE06 single point in VASP, 4 runs (161 atoms): 1,401 to 2,580 s each on 16 vCPUs (AMD EPYC)."]}